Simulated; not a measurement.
{"formula": "Ti2RhGa2", "space_group": "P4/mbm", "property": "electric field gradients and quadrupole couplings", "method": {"name": "r²SCAN", "program": "dft", "known_error": "In our tests on 74 crystals, 83 quadrupole couplings of various elements lay typically 10% from the measured ones, and within 25% four times in five, though small ones can be far off."}, "notes": ["The gradients are for atoms at rest. Vzz is the tensor's principal value of largest size. A coupling is the size of eQVzz/h, for the isotope's tabulated quadrupole moment Q (Stone, IAEA, INDC(NDS)-0833, 2021)."], "caution": "Some of these results are doubtful; see the notes after them.", "structure": {"cell": {"a": 6.426, "c": 3.727}, "sites": [["Ti", "4g", 0.1682, 0.6682, 0], ["Rh", "2b", 0, 0, 0.5], ["Ga", "4h", 0.3645, 0.8645, 0.5]], "relaxed_in": "r²SCAN", "starting_structure": "a calculated one from the Alexandria database"}, "values": {"sites": {"Ti": {"Vzz_1e21_V_per_m2": -3.02, "asymmetry": 0.12, "isotope": "49Ti", "quadrupole_coupling_size_MHz": 18.1, "highest_NQR_line_MHz": 3.86}, "Rh": {"Vzz_1e21_V_per_m2": 3.18, "asymmetry": 0.0}, "Ga": {"Vzz_1e21_V_per_m2": 2.44, "asymmetry": 0.44, "Vzz_axis": "at right angles to c (towards a neighbouring Ga)", "isotope": "69Ga", "quadrupole_coupling_size_MHz": 10.1, "highest_NQR_line_MHz": 5.2}}}, "ground_state": {"method": "r²SCAN", "program": "dft", "energy_above_hull_meV_per_atom": 78, "magnetic_order": "none"}, "notes_on_the_results": {"notes": ["By Löwdin's projections, Ga's p orbital along the axis of Vzz holds 0.81 electrons, and the two across it 0.92 each on average. These counts move charge from anions to cations, so they compare only between sites with like neighbours, and to about 0.03 electron. In our tests an imbalance of under 0.2 electron followed the gradient poorly.", "At Ti and Rh, a coarser mesh of k-points may change the gradient by up to a quarter, or by 0.04 × 10²¹ V/m² where it is small."]}, "run_times": {"this_property": ["r²SCAN single point with electric field gradients (10 atoms, 2,430 k-points): 11 s on 16 vCPUs (AMD EPYC).", "r²SCAN single point with electric field gradients (10 atoms, 1,176 k-points): 44 s on 4 vCPUs (Intel Xeon).", "r²SCAN single point (10 atoms, 576 k-points): 38 s on 4 vCPUs (Intel Xeon).", "Together these used 8.4 vCPU-minutes."]}}